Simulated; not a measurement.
{"formula": "Mn2PdAl3", "space_group": "P4/mmm", "property": "magnetic ground state among collinear orders", "method": {"name": "r²SCAN", "program": "dft", "known_error": "On metals of V to Ni other than oxides and halides in our tests, it told rightly whether a magnet has a net moment or is an antiferromagnet in 82 of 96, made strong magnets' net moments 14% too large on average, and gave moments to 13 of 22 that have no magnetic order. Its competing phases and elements may have used any of our builds. Put on one zero, their energies agreed within 0.13 meV per atom in nine of ten, but about one magnetic run in fifty ended in another state."}, "notes": ["The moments are spins alone, and a site's is that within a sphere whose radius is about 0.4 of its atom's shortest bond.", "A label such as Al2 counts that element's sites, in the structure's order.", "Plain r²SCAN's moments in the antiferromagnetic metals that we tested were about right where the measured ones are large, but 1 to 2 μB too high where those are about 2 μB or less. Plain r²SCAN also gives moments, small or large, to many metals that have no magnetic order.", "r²SCAN's large moments on Mn made several metals' volumes over 5% too large in our tests."], "caution": "Some of these results are doubtful; see the notes after them.", "structure": {"cell": {"a": 2.838, "c": 10.397}, "sites": [["Mn", "2g", 0, 0, 0.3316], ["Pd", "1a", 0, 0, 0], ["Al", "1d", 0.5, 0.5, 0.5], ["Al", "2h", 0.5, 0.5, 0.1665]], "relaxed_in": "r²SCAN", "starting_structure": "a calculated one from the Alexandria database"}, "values": {"magnetic_order": "antiferromagnetic", "kind_of_order_is_decided_in_this_method": true, "net_moment_μB_per_formula_unit": 0.0, "site_moments_μB": {"Mn": [3.11, -3.11], "Al2": [0.08, -0.08]}, "list_of_orders": [{"order": "the ground state's order (spins opposed in none of the Mn–Mn pairs at 2.79 Å, all at 3.55 Å and none at 7.03 Å)", "energy_meV_per_magnetic_atom": -28}, {"order": "spins opposed in none of the Mn–Mn pairs at 2.79 Å, all at 3.55 Å and all at 7.03 Å", "energy_meV_per_magnetic_atom": -23}, {"order": "spins opposed in none of the Mn–Mn pairs at 2.79 Å, none at 3.55 Å and all at 7.03 Å", "energy_meV_per_magnetic_atom": -4.2}, {"order": "parallel spins", "energy_meV_per_magnetic_atom": 0}, {"order": "spins opposed in all of the Mn–Mn pairs at 2.79 Å, none at 3.55 Å and none at 7.03 Å", "energy_meV_per_magnetic_atom": 97}]}, "ground_state": {"method": "r²SCAN", "program": "dft", "energy_above_hull_meV_per_atom": 26}, "notes_on_the_results": {"notes": ["By their coarse meshes of k-points, the list's energies can be several meV off.", "The crystal's relaxation moved far from the starting structure.", "Spins are parallel out to 2.84 Å, and opposed in all of the Mn–Mn pairs at 3.50 Å and in none at 4.01 Å. The spins form (001) layers 3.5 to 6.9 Å apart, two up and two down.", "This is the lowest state found from 18 collinear starts. The list's distances and energies, per Mn, are from rougher runs with fewer k-points, on the structure relaxed from parallel spins. With the two compared states relaxed and with the full k-points, this state lies 36 meV per Mn below parallel spins. The list leaves out further states, from +150 up."]}}